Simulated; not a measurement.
{"formula": "Zr2RuCu", "space_group": "P4/mmm", "property": "plasma frequency and Fermi velocity", "method": {"name": "r²SCAN", "program": "The DFT code and BoltzTraP2 26.3.1", "known_error": "In our tests on 28 metals, its plasma frequencies missed the measured ones by 13% in the median and were mostly too high, most of all in the magnets Fe and FeSn, at 1.7 and 2.6 times the measured."}, "notes": ["BoltzTraP2 interpolated the bands from 675 irreducible k-points. The sums over the Fermi surface are at 300 K, without spin–orbit coupling. The plasma frequency is Drude's, unscreened. All electrons are taken to have one mean free path λ, which isn't calculated. Correlations that make electrons heavier are left out."], "structure": {"cell": {"a": 4.629, "c": 3.233}, "sites": [["Zr", "2e", 0, 0.5, 0.5], ["Ru", "1a", 0, 0, 0], ["Cu", "1c", 0.5, 0.5, 0]], "relaxed_in": "r²SCAN", "starting_structure": "a calculated one from the Alexandria database"}, "values": {"plasma_frequency_eV": 5.04, "rms_fermi_velocity_1e5_m_per_s": 4.8, "resistivity_times_mean_free_path_1e-16_ohm_m2": 9.91, "lowest_plasma_frequency_eV": 4.82, "highest_plasma_frequency_eV": 5.45, "resistivity_times_mean_free_path_along_best_axis_1e-16_ohm_m2": 8.72, "resistivity_times_mean_free_path_along_worst_axis_1e-16_ohm_m2": 10.6}, "ground_state": {"method": "r²SCAN", "program": "dft", "energy_above_hull_meV_per_atom": 52, "magnetic_order": "none"}, "notes_on_the_results": {"notes": ["The plasma frequency is 4.82 eV in the ab plane and 5.45 along c, with a root mean square of 5.04. On their own k-mesh, these sums have 0.73 states per eV and atom at the Fermi level.", "The resistivity times λ is 10.6 × 10⁻¹⁶ Ω m² in the ab plane and 8.72 along c, with a harmonic mean of 9.91."]}, "run_times": {"this_property": ["r²SCAN single point with band energies, 5 runs (4 atoms, 600 k-points): from 6 s (bands at 110 k-points) to 12 s (bands at 675 k-points) on 4 vCPUs (AMD EPYC), summing to 44 s.", "BoltzTraP2, band interpolation and Boltzmann transport, 3 runs (4 atoms, 6 bands): from 7 s (110 irreducible k-points) to 13 s (675 irreducible k-points) on 4 vCPUs (AMD EPYC), summing to 29 s.", "Together these used 4.9 vCPU-minutes."]}}